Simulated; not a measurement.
{"material": "amorphous P₀.₉Tb₀.₁O₂.₄ on GaN", "family": "amorphous insulators on GaN and silicon carbide", "design": {"channel": "GaN", "host": "P", "guest": "Tb", "share": 0.1, "nitrogen": 0}, "what": "one periodic stack of amorphous P₀.₉Tb₀.₁O₂.₄ and GaN(0001), with two interfaces", "formula": "Ga120Tb3H18N120O86P29", "method": "Quenched from the melt with the learned potential PET-MAD, and partly relaxed in r²SCAN (our DFT code) with the channel's inner planes held. The barriers use this stack's line-up, HSE06 edges for the channel, and dielectric-dependent PBE0 edges for the vibrating glass. The channel is two mirrored halves, whose backs are capped with hydrogen and face each other across a gap.", "check_against_measurements": {"summary": "Barriers for holes were compared with 18 photoemission values from three groups, mostly of simple oxides on GaN. A change of insulator within one group's values was 0.63 eV off, against 1.03 eV for predicting no change, but among the metal oxides alone it was hardly better than predicting no change. Barriers for electrons failed the same check (1.6 eV off, no better than no change), and oxynitrides, the interface's own dipole and the other properties are unchecked.", "properties": {"barrier for holes": {"bar": "missed, with an error in a change of 0.63 eV, where 0.5 was allowed and predicting no change gives 1.03", "least_change_taken_as_resolved": "0.65 eV"}}, "failed": {"barrier for electrons": "an error in a change of 1.63 eV, against a bar of 0.50 and 1.60 for predicting no change"}}, "known_limit": "Against 12 measured cases on GaN and SiC, ten of this method's conduction edges were within about 0.8 eV, as often high as low. MgO's was about 3 eV too low, and that of an oxide of Al and Ti 1.5 eV too high. So a change in the barrier for electrons between insulators was no better than predicting none. Where our DFT code holds a lanthanide's 4f shell in the core, it uses pslibrary's PAW files with an added f projector. That projector was set by agreement with VASP, so a repeat in VASP isn't wholly independent.", "caveats": ["The learned potential treated Tb as Y. DFT has Tb with its 4f shell in the core, so the edges leave out any 4f levels.", "By our own rule, a cell is partly crystallised if its cations' strongest Bragg peak is over half a perfect crystal's. Glassy ones have 0.15 to 0.4 of it, and some lie between.", "The hybrid's gaps of these glasses can miss those of real films by about 2 eV either way. Silica's is 9.9 eV against a measured 8.9 (Afanas'ev and Stesmans, 2000), and MgO's barriers on GaN are 2.3 eV for holes and 0.1 for electrons, against a measured 1.2 and 2.8 (Supardan and colleagues, 2019)."], "quench_ps": 14.1, "partly_crystallised": false, "strongest_bragg_peak_of_the_cations": 0.181, "barriers_ev": {"electrons": 4.735, "holes": 1.283}, "r2scan_gap_at_one_k_point_ev": 0.887, "largest_force_left_ev_angstrom": 0.064, "structure_from_learned_potential": {"lattice_angstrom": [[9.567, 5.524, 0.0], [-9.567, 5.524, 0.0], [0.0, 0.0, 46.94]], "sites_fractional": [["Ga", 0.9978, 0.4962, 0.5972], ["Ga", 0.167, 0.8325, 0.5964], ["Ga", 0.999, 0.9997, 0.5979], ["Ga", 0.172, 0.3363, 0.598], ["Ga", 0.3358, 0.6725, 0.5968], ["Ga", 0.3377, 0.1717, 0.5989], ["Ga", 0.5039, 0.5027, 0.5969], ["Ga", 0.6719, 0.8363, 0.5967], ["Ga", 0.5045, 0.0059, 0.5964], ["Ga", 0.6719, 0.335, 0.5962], ["Ga", 0.8349, 0.6633, 0.5975], ["Ga", 0.8361, 0.1698, 0.5959], ["N", 0.1655, 0.6646, 0.584], ["N", 0.3337, 0.0026, 0.5848], ["N", 0.1674, 0.1653, 0.5851], ["N", 0.3369, 0.5062, 0.5842], ["N", 0.5051, 0.8378, 0.5844], ["N", 0.5037, 0.3349, 0.5839], ["N", 0.6695, 0.6684, 0.5841], ["N", 0.8363, 0.0028, 0.5836], ["N", 0.6686, 0.167, 0.5822], ["N", 0.8367, 0.5014, 0.5824], ["N", 0.0008, 0.834, 0.5847], ["N", 0.0071, 0.3343, 0.5834], ["Ga", 0.1659, 0.6656, 0.5422], ["Ga", 0.3334, 0.0011, 0.5426], ["Ga", 0.1667, 0.1664, 0.5429], ["Ga", 0.3335, 0.5007, 0.5424], ["Ga", 0.501, 0.8342, 0.5423], ["Ga", 0.5006, 0.3332, 0.5424], ["Ga", 0.6671, 0.6665, 0.5424], ["Ga", 0.834, 0.0008, 0.5421], ["Ga", 0.667, 0.1669, 0.5416], ["Ga", 0.8339, 0.5002, 0.5418], ["Ga", 0.9997, 0.8332, 0.5426], ["Ga", 0.0014, 0.3337, 0.5422], ["N", 0.0, 0.5, 0.5288], ["N", 0.1667, 0.8333, 0.5288], ["N", 0.0, 0.0, 0.5288], ["N", 0.1667, 0.3333, 0.5288], ["N", 0.3333, 0.6667, 0.5288], ["N", 0.3333, 0.1667, 0.5288], ["N", 0.5, 0.5, 0.5288], ["N", 0.6667, 0.8333, 0.5288], ["N", 0.5, 0.0, 0.5288], ["N", 0.6667, 0.3333, 0.5288], ["N", 0.8333, 0.6667, 0.5288], ["N", 0.8333, 0.1667, 0.5288], ["Ga", 0.0, 0.5, 0.4871], ["Ga", 0.1667, 0.8333, 0.4871], ["Ga", 0.0, 0.0, 0.4871], ["Ga", 0.1667, 0.3333, 0.4871], ["Ga", 0.3333, 0.6667, 0.4871], ["Ga", 0.3333, 0.1667, 0.4871], ["Ga", 0.5, 0.5, 0.4871], ["Ga", 0.6667, 0.8333, 0.4871], ["Ga", 0.5, 0.0, 0.4871], ["Ga", 0.6667, 0.3333, 0.4871], ["Ga", 0.8333, 0.6667, 0.4871], ["Ga", 0.8333, 0.1667, 0.4871], ["N", 0.1667, 0.6667, 0.4734], ["N", 0.3333, 1.0, 0.4734], ["N", 0.1667, 0.1667, 0.4734], ["N", 0.3333, 0.5, 0.4734], ["N", 0.5, 0.8333, 0.4734], ["N", 0.5, 0.3333, 0.4734], ["N", 0.6667, 0.6667, 0.4734], ["N", 0.8333, 1.0, 0.4734], ["N", 0.6667, 0.1667, 0.4734], ["N", 0.8333, 0.5, 0.4734], ["N", 0.0, 0.8333, 0.4734], ["N", 1.0, 0.3333, 0.4734], ["Ga", 0.1667, 0.6667, 0.4317], ["Ga", 0.3333, 1.0, 0.4317], ["Ga", 0.1667, 0.1667, 0.4317], ["Ga", 0.3333, 0.5, 0.4317], ["Ga", 0.5, 0.8333, 0.4317], ["Ga", 0.5, 0.3333, 0.4317], ["Ga", 0.6667, 0.6667, 0.4317], ["Ga", 0.8333, 1.0, 0.4317], ["Ga", 0.6667, 0.1667, 0.4317], ["Ga", 0.8333, 0.5, 0.4317], ["Ga", 0.0, 0.8333, 0.4317], ["Ga", 1.0, 0.3333, 0.4317], ["N", 0.0, 0.5, 0.4181], ["N", 0.1667, 0.8333, 0.4181], ["N", 0.0, 0.0, 0.4181], ["N", 0.1667, 0.3333, 0.4181], ["N", 0.3333, 0.6667, 0.4181], ["N", 0.3333, 0.1667, 0.4181], ["N", 0.5, 0.5, 0.4181], ["N", 0.6667, 0.8333, 0.4181], ["N", 0.5, 0.0, 0.4181], ["N", 0.6667, 0.3333, 0.4181], ["N", 0.8333, 0.6667, 0.4181], ["N", 0.8333, 0.1667, 0.4181], ["Ga", 0.0, 0.5, 0.3764], ["Ga", 0.1667, 0.8333, 0.3764], ["Ga", 0.0, 0.0, 0.3764], ["Ga", 0.1667, 0.3333, 0.3764], ["Ga", 0.3333, 0.6667, 0.3764], ["Ga", 0.3333, 0.1667, 0.3764], ["Ga", 0.5, 0.5, 0.3764], ["Ga", 0.6667, 0.8333, 0.3764], ["Ga", 0.5, 0.0, 0.3764], ["Ga", 0.6667, 0.3333, 0.3764], ["Ga", 0.8333, 0.6667, 0.3764], ["Ga", 0.8333, 0.1667, 0.3764], ["N", 0.1667, 0.6667, 0.3628], ["N", 0.3333, 1.0, 0.3628], ["N", 0.1667, 0.1667, 0.3628], ["N", 0.3333, 0.5, 0.3628], ["N", 0.5, 0.8333, 0.3628], ["N", 0.5, 0.3333, 0.3628], ["N", 0.6667, 0.6667, 0.3628], ["N", 0.8333, 1.0, 0.3628], ["N", 0.6667, 0.1667, 0.3628], ["N", 0.8333, 0.5, 0.3628], ["N", 0.0, 0.8333, 0.3628], ["N", 1.0, 0.3333, 0.3628], ["H", 0.3333, 1.0, 0.341], ["H", 0.1667, 0.1667, 0.341], ["H", 0.3333, 0.5, 0.341], ["H", 0.5, 0.8333, 0.341], ["H", 0.6667, 0.6667, 0.341], ["H", 0.6667, 0.1667, 0.341], ["H", 0.8333, 0.5, 0.341], ["H", 0.0, 0.8333, 0.341], ["H", 1.0, 0.3333, 0.341], ["Ga", 0.0053, 0.5006, 1.0], ["Ga", 0.1631, 0.8314, 0.0011], ["Ga", 0.998, 0.9922, 0.9992], ["Ga", 0.1706, 0.3296, 0.9985], ["Ga", 0.3358, 0.6662, 0.0007], ["Ga", 0.3291, 0.1632, 0.9995], ["Ga", 0.4982, 0.5009, 0.0005], ["Ga", 0.6688, 0.8334, 0.003], ["Ga", 0.4974, 0.9983, 0.001], ["Ga", 0.6661, 0.3339, 0.0003], ["Ga", 0.8332, 0.6643, 0.0037], ["Ga", 0.8308, 0.1612, 0.9966], ["N", 0.1701, 0.6674, 0.0135], ["N", 0.3316, 0.999, 0.0133], ["N", 0.1619, 0.1609, 0.0133], ["N", 0.3317, 0.4996, 0.0145], ["N", 0.5002, 0.8347, 0.0146], ["N", 0.4974, 0.3326, 0.0127], ["N", 0.6664, 0.6649, 0.0154], ["N", 0.8356, 0.0016, 0.0127], ["N", 0.6667, 0.1667, 0.0129], ["N", 0.836, 0.4953, 0.0138], ["N", 0.9997, 0.8317, 0.0162], ["N", 0.9993, 0.3285, 0.0114], ["Ga", 0.1673, 0.6669, 0.0553], ["Ga", 0.333, 0.0001, 0.0552], ["Ga", 0.1657, 0.1658, 0.0548], ["Ga", 0.3329, 0.4998, 0.0555], ["Ga", 0.4995, 0.8334, 0.0558], ["Ga", 0.4994, 0.3333, 0.0549], ["Ga", 0.6664, 0.6662, 0.0563], ["Ga", 0.8348, 0.0014, 0.0549], ["Ga", 0.6674, 0.1669, 0.0548], ["Ga", 0.834, 0.4989, 0.0555], ["Ga", 0.0005, 0.8341, 0.0564], ["Ga", 0.9999, 0.332, 0.0541], ["N", 0.0, 0.5, 0.069], ["N", 0.1667, 0.8333, 0.069], ["N", 0.0, 0.0, 0.069], ["N", 0.1667, 0.3333, 0.069], ["N", 0.3333, 0.6667, 0.069], ["N", 0.3333, 0.1667, 0.069], ["N", 0.5, 0.5, 0.069], ["N", 0.6667, 0.8333, 0.069], ["N", 0.5, 0.0, 0.069], ["N", 0.6667, 0.3333, 0.069], ["N", 0.8333, 0.6667, 0.069], ["N", 0.8333, 0.1667, 0.069], ["Ga", 0.0, 0.5, 0.1107], ["Ga", 0.1667, 0.8333, 0.1107], ["Ga", 0.0, 0.0, 0.1107], ["Ga", 0.1667, 0.3333, 0.1107], ["Ga", 0.3333, 0.6667, 0.1107], ["Ga", 0.3333, 0.1667, 0.1107], ["Ga", 0.5, 0.5, 0.1107], ["Ga", 0.6667, 0.8333, 0.1107], ["Ga", 0.5, 0.0, 0.1107], ["Ga", 0.6667, 0.3333, 0.1107], ["Ga", 0.8333, 0.6667, 0.1107], ["Ga", 0.8333, 0.1667, 0.1107], ["N", 0.1667, 0.6667, 0.1243], ["N", 0.3333, 1.0, 0.1243], ["N", 0.1667, 0.1667, 0.1243], ["N", 0.3333, 0.5, 0.1243], ["N", 0.5, 0.8333, 0.1243], ["N", 0.5, 0.3333, 0.1243], ["N", 0.6667, 0.6667, 0.1243], ["N", 0.8333, 1.0, 0.1243], ["N", 0.6667, 0.1667, 0.1243], ["N", 0.8333, 0.5, 0.1243], ["N", 0.0, 0.8333, 0.1243], ["N", 1.0, 0.3333, 0.1243], ["Ga", 0.1667, 0.6667, 0.166], ["Ga", 0.3333, 1.0, 0.166], ["Ga", 0.1667, 0.1667, 0.166], ["Ga", 0.3333, 0.5, 0.166], ["Ga", 0.5, 0.8333, 0.166], ["Ga", 0.5, 0.3333, 0.166], ["Ga", 0.6667, 0.6667, 0.166], ["Ga", 0.8333, 1.0, 0.166], ["Ga", 0.6667, 0.1667, 0.166], ["Ga", 0.8333, 0.5, 0.166], ["Ga", 0.0, 0.8333, 0.166], ["Ga", 1.0, 0.3333, 0.166], ["N", 0.0, 0.5, 0.1796], ["N", 0.1667, 0.8333, 0.1796], ["N", 0.0, 0.0, 0.1796], ["N", 0.1667, 0.3333, 0.1796], ["N", 0.3333, 0.6667, 0.1796], ["N", 0.3333, 0.1667, 0.1796], ["N", 0.5, 0.5, 0.1796], ["N", 0.6667, 0.8333, 0.1796], ["N", 0.5, 0.0, 0.1796], ["N", 0.6667, 0.3333, 0.1796], ["N", 0.8333, 0.6667, 0.1796], ["N", 0.8333, 0.1667, 0.1796], ["Ga", 0.0, 0.5, 0.2213], ["Ga", 0.1667, 0.8333, 0.2213], ["Ga", 0.0, 0.0, 0.2213], ["Ga", 0.1667, 0.3333, 0.2213], ["Ga", 0.3333, 0.6667, 0.2213], ["Ga", 0.3333, 0.1667, 0.2213], ["Ga", 0.5, 0.5, 0.2213], ["Ga", 0.6667, 0.8333, 0.2213], ["Ga", 0.5, 0.0, 0.2213], ["Ga", 0.6667, 0.3333, 0.2213], ["Ga", 0.8333, 0.6667, 0.2213], ["Ga", 0.8333, 0.1667, 0.2213], ["N", 0.1667, 0.6667, 0.235], ["N", 0.3333, 1.0, 0.235], ["N", 0.1667, 0.1667, 0.235], ["N", 0.3333, 0.5, 0.235], ["N", 0.5, 0.8333, 0.235], ["N", 0.5, 0.3333, 0.235], ["N", 0.6667, 0.6667, 0.235], ["N", 0.8333, 1.0, 0.235], ["N", 0.6667, 0.1667, 0.235], ["N", 0.8333, 0.5, 0.235], ["N", 0.0, 0.8333, 0.235], ["N", 1.0, 0.3333, 0.235], ["H", 0.3333, 1.0, 0.2567], ["H", 0.1667, 0.1667, 0.2567], ["H", 0.3333, 0.5, 0.2567], ["H", 0.5, 0.8333, 0.2567], ["H", 0.6667, 0.6667, 0.2567], ["H", 0.6667, 0.1667, 0.2567], ["H", 0.8333, 0.5, 0.2567], ["H", 0.0, 0.8333, 0.2567], ["H", 1.0, 0.3333, 0.2567], ["P", 0.9094, 0.9891, 0.889], ["Tb", 0.411, 0.8066, 0.7925], ["O", 0.86, 0.6666, 0.9654], ["P", 0.259, 0.773, 0.6532], ["O", 0.1738, 0.6518, 0.6739], ["O", 0.1658, 0.2036, 0.923], ["O", 0.8177, 0.3118, 0.6781], ["O", 0.9316, 0.1291, 0.9041], ["O", 0.3752, 0.6526, 0.6943], ["O", 0.7371, 0.4891, 0.7566], ["O", 0.4583, 0.731, 0.7453], ["O", 0.2458, 0.1094, 0.7966], ["O", 0.2644, 0.8724, 0.878], ["O", 0.7065, 0.3289, 0.6338], ["O", 0.2824, 0.3902, 0.7301], ["O", 0.5233, 0.5691, 0.7145], ["P", 0.0389, 0.2203, 0.9293], ["O", 0.9643, 0.9719, 0.6377], ["O", 0.1392, 0.4148, 0.6848], ["O", 0.4181, 0.1076, 0.8525], ["P", 0.9837, 0.7989, 0.9519], ["O", 0.0617, 0.4437, 0.7657], ["O", 0.38, 0.8753, 0.8321], ["O", 0.6594, 0.548, 0.8037], ["Tb", 0.0427, 0.7452, 0.8806], ["O", 0.1255, 0.8961, 0.7306], ["O", 0.4803, 0.3292, 0.7214], ["O", 0.4783, 0.992, 0.9605], ["O", 0.2878, 0.854, 0.7637], ["O", 0.0339, 0.2249, 0.7907], ["P", 0.6085, 0.0576, 0.9422], ["O", 0.1513, 0.6424, 0.8062], ["P", 0.6102, 0.8366, 0.9009], ["O", 0.35, 0.2165, 0.638], ["O", 0.1714, 0.9117, 0.8343], ["P", 0.4006, 0.3994, 0.7144], ["O", 0.7091, 0.4368, 0.9081], ["O", 0.0756, 0.8505, 0.7845], ["O", 0.9763, 0.9305, 0.9615], ["O", 0.5212, 0.1508, 0.6849], ["O", 0.7176, 0.7388, 0.7663], ["P", 0.7021, 0.9763, 0.6972], ["O", 0.7348, 0.8055, 0.8186], ["O", 0.6547, 0.3514, 0.9612], ["O", 0.5647, 0.8207, 0.8717], ["O", 0.0736, 0.3711, 0.9202], ["O", 0.9686, 0.39, 0.8153], ["O", 0.5323, 0.6991, 0.9193], ["P", 0.015, 0.4705, 0.9319], ["O", 0.887, 0.5545, 0.8016], ["O", 0.3047, 0.153, 0.9603], ["O", 0.8834, 0.7634, 0.8524], ["O", 0.6189, 0.1798, 0.9234], ["O", 0.3591, 0.3646, 0.6804], ["O", 0.4801, 0.4823, 0.6359], ["P", 0.146, 0.8315, 0.7556], ["O", 0.5033, 0.6595, 0.8], ["O", 0.8566, 0.9811, 0.8571], ["P", 0.3319, 0.9557, 0.8508], ["Tb", 0.6867, 0.3476, 0.7115], ["P", 0.87, 0.8701, 0.836], ["O", 0.0696, 0.5138, 0.9621], ["O", 0.7358, 0.0686, 0.7213], ["O", 0.602, 0.9776, 0.6734], ["O", 0.5372, 0.5629, 0.9625], ["O", 0.9695, 0.6753, 0.6802], ["O", 0.8346, 0.1915, 0.6345], ["O", 0.3827, 0.6732, 0.9616], ["O", 0.0343, 0.9767, 0.8892], ["O", 0.6096, 0.2015, 0.7492], ["O", 0.1767, 0.594, 0.7246], ["O", 0.2168, 0.3443, 0.6365], ["O", 0.7718, 0.8786, 0.9052], ["O", 0.6667, 0.3195, 0.798], ["P", 0.7362, 0.4781, 0.7878], ["O", 0.9894, 0.1885, 0.9592], ["P", 0.0357, 0.5289, 0.7419], ["O", 0.1684, 0.8121, 0.636], ["O", 0.9925, 0.5722, 0.8499], ["P", 0.6572, 0.1908, 0.778], ["P", 0.493, 0.6905, 0.7182], ["O", 0.7379, 0.1053, 0.9598], ["P", 0.6469, 0.6855, 0.7934], ["O", 0.5953, 0.9526, 0.918], ["P", 0.829, 0.8955, 0.6546], ["P", 0.1408, 0.9743, 0.807], ["P", 0.3101, 0.2756, 0.9432], ["P", 0.8338, 0.3236, 0.6467], ["O", 0.2727, 0.3603, 0.9645], ["O", 0.0512, 0.5793, 0.9104], ["O", 0.3482, 0.7326, 0.6351], ["P", 0.8331, 0.6381, 0.6684], ["O", 0.7067, 0.5177, 0.682], ["O", 0.1248, 0.8159, 0.9627], ["O", 0.6993, 0.8465, 0.636], ["O", 0.9695, 0.4545, 0.6355], ["O", 0.041, 0.6594, 0.7544], ["O", 0.8303, 0.9997, 0.6782], ["P", 0.0131, 0.5516, 0.8194], ["P", 0.9745, 0.3139, 0.787], ["O", 0.8561, 0.3605, 0.9358], ["O", 0.9111, 0.4374, 0.7255], ["P", 0.5218, 0.685, 0.9531], ["O", 0.9948, 0.9676, 0.8167], ["O", 0.426, 0.3512, 0.9238], ["P", 0.4985, 0.0339, 0.6668], ["O", 0.8152, 0.778, 0.6738], ["O", 0.6468, 0.8223, 0.9635], ["O", 0.4995, 0.0456, 0.6347], ["O", 0.627, 0.813, 0.7035], ["O", 0.5861, 0.0529, 0.7925], ["P", 0.2086, 0.5579, 0.694], ["O", 0.3521, 0.897, 0.674], ["P", 0.7033, 0.3469, 0.931], ["O", 0.8179, 0.6312, 0.6353], ["O", 0.9675, 0.7745, 0.9208], ["O", 0.8221, 0.2433, 0.775], ["P", 0.3511, 0.3509, 0.6478]]}, "structure_after_r2scan": {"lattice_angstrom": [[9.567, 5.524, 0.0], [-9.567, 5.524, 0.0], [0.0, 0.0, 46.94]], "sites_fractional": [["Ga", 0.9959, 0.4952, 0.5974], ["Ga", 0.1652, 0.8319, 0.5966], ["Ga", 0.9961, 0.9983, 0.5986], ["Ga", 0.1694, 0.3351, 0.5981], ["Ga", 0.3335, 0.6715, 0.5972], ["Ga", 0.3355, 0.1711, 0.5992], ["Ga", 0.5024, 0.5025, 0.5974], ["Ga", 0.6693, 0.8353, 0.5968], ["Ga", 0.502, 0.0056, 0.5966], ["Ga", 0.6697, 0.3347, 0.5965], ["Ga", 0.8318, 0.6622, 0.5977], ["Ga", 0.8339, 0.1691, 0.5963], ["N", 0.1636, 0.6639, 0.584], ["N", 0.3314, 0.0022, 0.5846], ["N", 0.1647, 0.1639, 0.5852], ["N", 0.3349, 0.5054, 0.5842], ["N", 0.5025, 0.8373, 0.5846], ["N", 0.5019, 0.3346, 0.5841], ["N", 0.6669, 0.668, 0.5839], ["N", 0.8344, 0.0023, 0.5838], ["N", 0.6666, 0.1665, 0.5824], ["N", 0.835, 0.501, 0.5826], ["N", 0.9985, 0.833, 0.585], ["N", 0.0048, 0.3335, 0.5835], ["Ga", 0.1657, 0.6655, 0.5424], ["Ga", 0.3331, 0.0011, 0.5427], ["Ga", 0.1663, 0.1661, 0.5431], ["Ga", 0.3334, 0.5007, 0.5426], ["Ga", 0.5007, 0.8341, 0.5425], ["Ga", 0.5004, 0.3333, 0.5426], ["Ga", 0.6665, 0.6664, 0.5425], ["Ga", 0.8339, 0.0008, 0.5423], ["Ga", 0.6668, 0.1668, 0.5418], ["Ga", 0.8337, 0.5002, 0.542], ["Ga", 0.9993, 0.8332, 0.5428], ["Ga", 0.0012, 0.3336, 0.5424], ["N", 0.0, 0.5, 0.5288], ["N", 0.1667, 0.8333, 0.5288], ["N", 0.0, 0.0, 0.5288], ["N", 0.1667, 0.3333, 0.5288], ["N", 0.3333, 0.6667, 0.5288], ["N", 0.3333, 0.1667, 0.5288], ["N", 0.5, 0.5, 0.5288], ["N", 0.6667, 0.8333, 0.5288], ["N", 0.5, 0.0, 0.5288], ["N", 0.6667, 0.3333, 0.5288], ["N", 0.8333, 0.6667, 0.5288], ["N", 0.8333, 0.1667, 0.5288], ["Ga", 0.0, 0.5, 0.4871], ["Ga", 0.1667, 0.8333, 0.4871], ["Ga", 0.0, 0.0, 0.4871], ["Ga", 0.1667, 0.3333, 0.4871], ["Ga", 0.3333, 0.6667, 0.4871], ["Ga", 0.3333, 0.1667, 0.4871], ["Ga", 0.5, 0.5, 0.4871], ["Ga", 0.6667, 0.8333, 0.4871], ["Ga", 0.5, 0.0, 0.4871], ["Ga", 0.6667, 0.3333, 0.4871], ["Ga", 0.8333, 0.6667, 0.4871], ["Ga", 0.8333, 0.1667, 0.4871], ["N", 0.1667, 0.6667, 0.4734], ["N", 0.3333, 1.0, 0.4734], ["N", 0.1667, 0.1667, 0.4734], ["N", 0.3333, 0.5, 0.4734], ["N", 0.5, 0.8333, 0.4734], ["N", 0.5, 0.3333, 0.4734], ["N", 0.6667, 0.6667, 0.4734], ["N", 0.8333, 1.0, 0.4734], ["N", 0.6667, 0.1667, 0.4734], ["N", 0.8333, 0.5, 0.4734], ["N", 0.0, 0.8333, 0.4734], ["N", 1.0, 0.3333, 0.4734], ["Ga", 0.1667, 0.6667, 0.4317], ["Ga", 0.3333, 1.0, 0.4317], ["Ga", 0.1667, 0.1667, 0.4317], ["Ga", 0.3333, 0.5, 0.4317], ["Ga", 0.5, 0.8333, 0.4317], ["Ga", 0.5, 0.3333, 0.4317], ["Ga", 0.6667, 0.6667, 0.4317], ["Ga", 0.8333, 1.0, 0.4317], ["Ga", 0.6667, 0.1667, 0.4317], ["Ga", 0.8333, 0.5, 0.4317], ["Ga", 0.0, 0.8333, 0.4317], ["Ga", 1.0, 0.3333, 0.4317], ["N", 0.0, 0.5, 0.4181], ["N", 0.1667, 0.8333, 0.4181], ["N", 0.0, 0.0, 0.4181], ["N", 0.1667, 0.3333, 0.4181], ["N", 0.3333, 0.6667, 0.4181], ["N", 0.3333, 0.1667, 0.4181], ["N", 0.5, 0.5, 0.4181], ["N", 0.6667, 0.8333, 0.4181], ["N", 0.5, 0.0, 0.4181], ["N", 0.6667, 0.3333, 0.4181], ["N", 0.8333, 0.6667, 0.4181], ["N", 0.8333, 0.1667, 0.4181], ["Ga", 0.0, 0.5, 0.3764], ["Ga", 0.1667, 0.8333, 0.3764], ["Ga", 0.0, 0.0, 0.3764], ["Ga", 0.1667, 0.3333, 0.3764], ["Ga", 0.3333, 0.6667, 0.3764], ["Ga", 0.3333, 0.1667, 0.3764], ["Ga", 0.5, 0.5, 0.3764], ["Ga", 0.6667, 0.8333, 0.3764], ["Ga", 0.5, 0.0, 0.3764], ["Ga", 0.6667, 0.3333, 0.3764], ["Ga", 0.8333, 0.6667, 0.3764], ["Ga", 0.8333, 0.1667, 0.3764], ["N", 0.1667, 0.6667, 0.3628], ["N", 0.3333, 1.0, 0.3628], ["N", 0.1667, 0.1667, 0.3628], ["N", 0.3333, 0.5, 0.3628], ["N", 0.5, 0.8333, 0.3628], ["N", 0.5, 0.3333, 0.3628], ["N", 0.6667, 0.6667, 0.3628], ["N", 0.8333, 1.0, 0.3628], ["N", 0.6667, 0.1667, 0.3628], ["N", 0.8333, 0.5, 0.3628], ["N", 0.0, 0.8333, 0.3628], ["N", 1.0, 0.3333, 0.3628], ["H", 0.3333, 1.0, 0.341], ["H", 0.1667, 0.1667, 0.341], ["H", 0.3333, 0.5, 0.341], ["H", 0.5, 0.8333, 0.341], ["H", 0.6667, 0.6667, 0.341], ["H", 0.6667, 0.1667, 0.341], ["H", 0.8333, 0.5, 0.341], ["H", 0.0, 0.8333, 0.341], ["H", 1.0, 0.3333, 0.341], ["Ga", 0.0033, 0.4986, 1.0], ["Ga", 0.1623, 0.8299, 0.0009], ["Ga", 0.9979, 0.9912, 0.999], ["Ga", 0.1694, 0.3262, 0.9981], ["Ga", 0.3356, 0.665, 0.0005], ["Ga", 0.3288, 0.1606, 0.9999], ["Ga", 0.4956, 0.4984, 0.9994], ["Ga", 0.6682, 0.8321, 0.003], ["Ga", 0.498, 0.9975, 0.0009], ["Ga", 0.6684, 0.3339, 0.0001], ["Ga", 0.8323, 0.6634, 0.0038], ["Ga", 0.8307, 0.1608, 0.9969], ["N", 0.1694, 0.6655, 0.0132], ["N", 0.3316, 0.9966, 0.0135], ["N", 0.1617, 0.1591, 0.0134], ["N", 0.3306, 0.4979, 0.0143], ["N", 0.4997, 0.8334, 0.0146], ["N", 0.4987, 0.3319, 0.0121], ["N", 0.6647, 0.6632, 0.0152], ["N", 0.8355, 0.0005, 0.0127], ["N", 0.6668, 0.1658, 0.013], ["N", 0.8363, 0.4956, 0.0143], ["N", 0.9996, 0.8312, 0.0162], ["N", 0.9994, 0.3276, 0.0116], ["Ga", 0.1673, 0.6667, 0.0551], ["Ga", 0.3329, 0.9996, 0.0552], ["Ga", 0.1654, 0.1656, 0.0548], ["Ga", 0.3329, 0.4996, 0.0553], ["Ga", 0.4993, 0.8333, 0.0558], ["Ga", 0.4998, 0.3336, 0.0546], ["Ga", 0.666, 0.6659, 0.0561], ["Ga", 0.8348, 0.0012, 0.0548], ["Ga", 0.6673, 0.1668, 0.0548], ["Ga", 0.8341, 0.4991, 0.0556], ["Ga", 0.0004, 0.8341, 0.0563], ["Ga", 0.0, 0.332, 0.0541], ["N", 0.0, 0.5, 0.069], ["N", 0.1667, 0.8333, 0.069], ["N", 0.0, 0.0, 0.069], ["N", 0.1667, 0.3333, 0.069], ["N", 0.3333, 0.6667, 0.069], ["N", 0.3333, 0.1667, 0.069], ["N", 0.5, 0.5, 0.069], ["N", 0.6667, 0.8333, 0.069], ["N", 0.5, 0.0, 0.069], ["N", 0.6667, 0.3333, 0.069], ["N", 0.8333, 0.6667, 0.069], ["N", 0.8333, 0.1667, 0.069], ["Ga", 0.0, 0.5, 0.1107], ["Ga", 0.1667, 0.8333, 0.1107], ["Ga", 0.0, 0.0, 0.1107], ["Ga", 0.1667, 0.3333, 0.1107], ["Ga", 0.3333, 0.6667, 0.1107], ["Ga", 0.3333, 0.1667, 0.1107], ["Ga", 0.5, 0.5, 0.1107], ["Ga", 0.6667, 0.8333, 0.1107], ["Ga", 0.5, 0.0, 0.1107], ["Ga", 0.6667, 0.3333, 0.1107], ["Ga", 0.8333, 0.6667, 0.1107], ["Ga", 0.8333, 0.1667, 0.1107], ["N", 0.1667, 0.6667, 0.1243], ["N", 0.3333, 1.0, 0.1243], ["N", 0.1667, 0.1667, 0.1243], ["N", 0.3333, 0.5, 0.1243], ["N", 0.5, 0.8333, 0.1243], ["N", 0.5, 0.3333, 0.1243], ["N", 0.6667, 0.6667, 0.1243], ["N", 0.8333, 1.0, 0.1243], ["N", 0.6667, 0.1667, 0.1243], ["N", 0.8333, 0.5, 0.1243], ["N", 0.0, 0.8333, 0.1243], ["N", 1.0, 0.3333, 0.1243], ["Ga", 0.1667, 0.6667, 0.166], ["Ga", 0.3333, 1.0, 0.166], ["Ga", 0.1667, 0.1667, 0.166], ["Ga", 0.3333, 0.5, 0.166], ["Ga", 0.5, 0.8333, 0.166], ["Ga", 0.5, 0.3333, 0.166], ["Ga", 0.6667, 0.6667, 0.166], ["Ga", 0.8333, 1.0, 0.166], ["Ga", 0.6667, 0.1667, 0.166], ["Ga", 0.8333, 0.5, 0.166], ["Ga", 0.0, 0.8333, 0.166], ["Ga", 1.0, 0.3333, 0.166], ["N", 0.0, 0.5, 0.1796], ["N", 0.1667, 0.8333, 0.1796], ["N", 0.0, 0.0, 0.1796], ["N", 0.1667, 0.3333, 0.1796], ["N", 0.3333, 0.6667, 0.1796], ["N", 0.3333, 0.1667, 0.1796], ["N", 0.5, 0.5, 0.1796], ["N", 0.6667, 0.8333, 0.1796], ["N", 0.5, 0.0, 0.1796], ["N", 0.6667, 0.3333, 0.1796], ["N", 0.8333, 0.6667, 0.1796], ["N", 0.8333, 0.1667, 0.1796], ["Ga", 0.0, 0.5, 0.2213], ["Ga", 0.1667, 0.8333, 0.2213], ["Ga", 0.0, 0.0, 0.2213], ["Ga", 0.1667, 0.3333, 0.2213], ["Ga", 0.3333, 0.6667, 0.2213], ["Ga", 0.3333, 0.1667, 0.2213], ["Ga", 0.5, 0.5, 0.2213], ["Ga", 0.6667, 0.8333, 0.2213], ["Ga", 0.5, 0.0, 0.2213], ["Ga", 0.6667, 0.3333, 0.2213], ["Ga", 0.8333, 0.6667, 0.2213], ["Ga", 0.8333, 0.1667, 0.2213], ["N", 0.1667, 0.6667, 0.235], ["N", 0.3333, 1.0, 0.235], ["N", 0.1667, 0.1667, 0.235], ["N", 0.3333, 0.5, 0.235], ["N", 0.5, 0.8333, 0.235], ["N", 0.5, 0.3333, 0.235], ["N", 0.6667, 0.6667, 0.235], ["N", 0.8333, 1.0, 0.235], ["N", 0.6667, 0.1667, 0.235], ["N", 0.8333, 0.5, 0.235], ["N", 0.0, 0.8333, 0.235], ["N", 1.0, 0.3333, 0.235], ["H", 0.3333, 1.0, 0.2567], ["H", 0.1667, 0.1667, 0.2567], ["H", 0.3333, 0.5, 0.2567], ["H", 0.5, 0.8333, 0.2567], ["H", 0.6667, 0.6667, 0.2567], ["H", 0.6667, 0.1667, 0.2567], ["H", 0.8333, 0.5, 0.2567], ["H", 0.0, 0.8333, 0.2567], ["H", 1.0, 0.3333, 0.2567], ["P", 0.9171, 0.9933, 0.8898], ["Tb", 0.417, 0.8145, 0.7937], ["O", 0.8568, 0.6686, 0.9657], ["P", 0.2531, 0.7707, 0.6537], ["O", 0.1664, 0.6525, 0.6747], ["O", 0.1784, 0.2077, 0.9234], ["O", 0.813, 0.3117, 0.6784], ["O", 0.9437, 0.1351, 0.9049], ["O", 0.3651, 0.6492, 0.6948], ["O", 0.7311, 0.4882, 0.7578], ["O", 0.4508, 0.7262, 0.746], ["O", 0.2639, 0.1058, 0.7993], ["O", 0.2729, 0.8694, 0.881], ["O", 0.7018, 0.3271, 0.6341], ["O", 0.2738, 0.3904, 0.73], ["O", 0.5156, 0.5673, 0.7146], ["P", 0.0524, 0.2263, 0.9296], ["O", 0.9559, 0.9673, 0.6383], ["O", 0.1272, 0.4136, 0.6849], ["O", 0.4296, 0.1046, 0.8558], ["P", 0.9822, 0.7976, 0.9518], ["O", 0.0533, 0.4413, 0.7664], ["O", 0.3843, 0.8709, 0.8346], ["O", 0.6637, 0.5588, 0.8048], ["Tb", 0.0488, 0.7482, 0.8806], ["O", 0.1205, 0.8981, 0.7335], ["O", 0.4692, 0.3254, 0.7218], ["O", 0.4859, 0.9945, 0.9607], ["O", 0.2854, 0.8506, 0.7645], ["O", 0.0147, 0.2142, 0.79], ["P", 0.6151, 0.0614, 0.942], ["O", 0.1469, 0.64, 0.8076], ["P", 0.6177, 0.8414, 0.9008], ["O", 0.3441, 0.2162, 0.6381], ["O", 0.1779, 0.9108, 0.8376], ["P", 0.3921, 0.398, 0.7147], ["O", 0.7118, 0.4417, 0.9083], ["O", 0.0798, 0.8505, 0.7877], ["O", 0.9784, 0.9319, 0.9611], ["O", 0.5143, 0.1495, 0.6849], ["O", 0.7144, 0.7404, 0.7655], ["P", 0.6921, 0.9746, 0.6972], ["O", 0.7532, 0.8238, 0.8168], ["O", 0.6905, 0.3594, 0.9612], ["O", 0.5762, 0.8259, 0.8714], ["O", 0.093, 0.379, 0.9207], ["O", 0.966, 0.3867, 0.8164], ["O", 0.5363, 0.7032, 0.9191], ["P", 0.0209, 0.47, 0.9302], ["O", 0.8825, 0.5501, 0.8027], ["O", 0.3028, 0.1403, 0.9609], ["O", 0.8854, 0.767, 0.8526], ["O", 0.6196, 0.1812, 0.9233], ["O", 0.3503, 0.3627, 0.6805], ["O", 0.4721, 0.4818, 0.6362], ["P", 0.1438, 0.8317, 0.7578], ["O", 0.5127, 0.6738, 0.8019], ["O", 0.8644, 0.9877, 0.8581], ["P", 0.3413, 0.9535, 0.8539], ["Tb", 0.6777, 0.3432, 0.7127], ["P", 0.8793, 0.8786, 0.8365], ["O", 0.053, 0.5034, 0.9616], ["O", 0.7221, 0.068, 0.721], ["O", 0.5975, 0.9792, 0.6724], ["O", 0.5419, 0.5663, 0.9618], ["O", 0.9569, 0.6683, 0.6769], ["O", 0.831, 0.1912, 0.6348], ["O", 0.3822, 0.6703, 0.9613], ["O", 0.0402, 0.978, 0.8903], ["O", 0.594, 0.1987, 0.751], ["O", 0.168, 0.5923, 0.7253], ["O", 0.2091, 0.3422, 0.6367], ["O", 0.7789, 0.8848, 0.9062], ["O", 0.6551, 0.3213, 0.7997], ["P", 0.7319, 0.4801, 0.789], ["O", 0.0037, 0.1966, 0.9596], ["P", 0.0282, 0.5289, 0.743], ["O", 0.1656, 0.8124, 0.6361], ["O", 0.9858, 0.5663, 0.8511], ["P", 0.6468, 0.1937, 0.7796], ["P", 0.4838, 0.6875, 0.7185], ["O", 0.7468, 0.1119, 0.9592], ["P", 0.6528, 0.6955, 0.7937], ["O", 0.6008, 0.9559, 0.9179], ["P", 0.8203, 0.8924, 0.6552], ["P", 0.1518, 0.9751, 0.81], ["P", 0.3186, 0.2679, 0.9441], ["P", 0.8298, 0.3232, 0.6471], ["O", 0.2879, 0.3559, 0.9661], ["O", 0.0682, 0.5871, 0.9103], ["O", 0.3411, 0.7285, 0.6356], ["P", 0.8168, 0.6312, 0.6677], ["O", 0.6937, 0.512, 0.6822], ["O", 0.1221, 0.8122, 0.9627], ["O", 0.692, 0.8455, 0.6362], ["O", 0.9648, 0.4544, 0.6356], ["O", 0.0362, 0.6594, 0.7561], ["O", 0.8217, 0.9965, 0.6787], ["P", 0.0089, 0.5481, 0.8205], ["P", 0.9638, 0.3108, 0.7874], ["O", 0.8641, 0.3521, 0.9278], ["O", 0.9039, 0.4404, 0.7263], ["P", 0.5236, 0.687, 0.9527], ["O", 0.0128, 0.9807, 0.8197], ["O", 0.4404, 0.3406, 0.926], ["P", 0.4916, 0.033, 0.6667], ["O", 0.8036, 0.7732, 0.6742], ["O", 0.6458, 0.825, 0.9636], ["O", 0.4886, 0.0444, 0.6346], ["O", 0.6147, 0.8118, 0.7034], ["O", 0.5819, 0.0571, 0.7947], ["P", 0.1986, 0.5557, 0.6947], ["O", 0.3469, 0.8952, 0.6744], ["P", 0.7143, 0.3485, 0.9295], ["O", 0.7898, 0.6231, 0.6348], ["O", 0.965, 0.7704, 0.9208], ["O", 0.8122, 0.2519, 0.7757], ["P", 0.3437, 0.3498, 0.6481]]}, "definitions": "The barrier for holes is the channel's valence edge less the insulator's, and that for electrons is the insulator's conduction edge less the channel's. By our own rule, the glass's valence edge passes over one filled level for every 20 anions, which in oxides usually puts it 0.2 to 0.7 eV under the highest, and with nitrogen can put it further. Its conduction edge passes over up to as many empty levels that are spread over fewer than ten atoms.", "run_times": ["r²SCAN and HSE06 on the channel's crystal in our DFT code (4 atoms): 11 s on 16 vCPUs (Intel Xeon).", "melt, quench and vibrations of the glass with PET-MAD, 6 runs (109 atoms): 828 to 916 s each on 4 vCPUs (Intel Xeon).", "r²SCAN relaxation of the glass in our DFT code, 6 runs (109 atoms): 423 to 2,492 s each on 16 vCPUs (Intel Xeon).", "levels of the glass in our DFT code, once with HSE06 and twice with dielectric-dependent PBE0, 6 runs (109 atoms): 399 to 533 s each on 16 vCPUs (Intel Xeon).", "melt and quench of the insulator on the channel with PET-MAD, 10 runs (286 atoms): 1,171 to 1,795 s each on 16 vCPUs (AMD EPYC).", "r²SCAN relaxation of the stack in our DFT code, 10 runs (376 atoms): 745 to 2,177 s each on 16 vCPUs (Intel Xeon)."]}